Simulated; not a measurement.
{"formula": "Ba3Pd3Zn8", "space_group": "Immm", "property": "electric field gradients and quadrupole couplings", "method": {"name": "r²SCAN", "program": "our DFT code", "known_error": "In our tests on 74 crystals, 83 quadrupole couplings of various elements lay typically 10% from the measured ones, and within 25% four times in five, though small ones can be far off."}, "notes": ["The gradients are for atoms at rest. Vzz is the tensor's principal value of largest size. A coupling is the size of eQVzz/h, for the isotope's tabulated quadrupole moment Q (Stone, IAEA, INDC(NDS)-0833, 2021). A site's number counts its element's sites in the structure's order."], "caution": "Some of these results are doubtful; see the notes after them.", "structure": {"cell": {"a": 4.435, "b": 10.925, "c": 12.755}, "sites": [["Ba", "2a", 0, 0, 0], ["Ba", "4i", 0, 0, 0.3175], ["Pd", "2d", 0.5, 0, 0.5], ["Pd", "4h", 0, 0.2214, 0.5], ["Zn", "8l", 0, 0.287, 0.106], ["Zn", "8l", 0, 0.3044, 0.3112]], "relaxed_in": "r²SCAN", "starting_structure": "a calculated one from the Alexandria database"}, "values": {"sites": {"Ba1": {"Vzz_1e21_V_per_m2": 12.6, "asymmetry": 0.86, "isotope": "137Ba", "quadrupole_coupling_size_MHz": 72.2, "highest_NQR_line_MHz": 40.3}, "Ba2": {"Vzz_1e21_V_per_m2": 5.41, "asymmetry": 0.54, "isotope": "137Ba", "quadrupole_coupling_size_MHz": 30.9, "highest_NQR_line_MHz": 16.2}, "Pd1": {"Vzz_1e21_V_per_m2": -10.1, "asymmetry": 0.97, "isotope": "105Pd", "quadrupole_coupling_size_MHz": 162, "highest_NQR_line_MHz": 43.1}, "Pd2": {"Vzz_1e21_V_per_m2": 6.63, "asymmetry": 0.26, "isotope": "105Pd", "quadrupole_coupling_size_MHz": 106, "highest_NQR_line_MHz": 31.3}, "Zn1": {"Vzz_1e21_V_per_m2": 7.29, "asymmetry": 0.19, "Vzz_axis": "at 81° to its shortest bond (to Pd)", "isotope": "67Zn", "quadrupole_coupling_size_MHz": 21.5, "highest_NQR_line_MHz": 6.4}, "Zn2": {"Vzz_1e21_V_per_m2": -6.14, "asymmetry": 0.96, "Vzz_axis": "towards a neighbouring Pd", "isotope": "67Zn", "quadrupole_coupling_size_MHz": 18.1, "highest_NQR_line_MHz": 4.82}}}, "ground_state": {"method": "r²SCAN", "program": "our DFT code", "energy_above_hull_meV_per_atom": 64, "magnetic_order": "none"}, "notes_on_the_results": {"notes": ["The gradient at Pd1 and Pd2 is what is left of large parts that cancel. In our repeats of gradients over 0.3 × 10²¹ V/m² that passed our other checks, our DFT code's and VASP's sizes differed by over a quarter at 3 of 36 sites of Pd and 12 of 55 of Pt.", "At Ba1, Ba2, Pd1 and Pd2, a coarser mesh of k-points may change the gradient by up to a quarter, or by 0.04 × 10²¹ V/m² where it is small.", "Where the asymmetry is near 1, Vzz's sign and axis say little."]}, "run_times": {"this_property": ["Our DFT code, r²SCAN single point with electric field gradients, 2 runs (14 atoms): 17 s (288 k-points) and 23 s (640 k-points) on 16 vCPUs (AMD EPYC)."]}}